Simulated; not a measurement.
{"formula": "Na5CoO2S", "space_group": "P4/mmm", "property": "electric field gradients and quadrupole couplings", "method": {"name": "r²SCAN", "program": "dft", "known_error": "In our tests on 74 crystals, none a known magnet or with a U, 83 quadrupole couplings lay typically 10% from the measured ones, but small ones can be far off, and in four salts with nearly degenerate d orbitals Fe's Mössbauer splittings were mostly 1.6 to 3 times too large."}, "notes": ["The gradients are for atoms at rest. Vzz is the tensor's principal value of largest size. A coupling is the size of eQVzz/h, for the isotope's tabulated quadrupole moment Q (Stone, IAEA, INDC(NDS)-0833, 2021). A site's number counts its element's sites in the structure's order.", "The gradients are those of the magnetic state, whose order, uneven filling of the orbitals or slight distortion can give a site a gradient or an asymmetry that the structure's symmetry forbids. Where it makes a site's atoms differ, the largest is given. An NQR line leaves out the hyperfine field of that order, which would split it.", "The remaining notes are on the crystal's structure and ground state.", "r²SCAN can choose the wrong magnetic order, or give one to a crystal that really has none.", "r²SCAN puts the magnetic metals Cr, Fe and Co too low in energy beside many of their compounds, so this crystal's energy above the hull may be too high."], "caution": "The crystal's structure or ground state is in some doubt; see the notes after the results.", "values": {"sites": {"Na1": {"Vzz_1e21_V_per_m2": -2.86, "asymmetry": 0.0, "Vzz_axis": "along c (towards a neighbouring O)", "isotope": "23Na", "quadrupole_coupling_size_MHz": 7.18, "highest_NQR_line_MHz": 3.59}, "Na2": {"Vzz_1e21_V_per_m2": -2.48, "asymmetry": 0.1, "Vzz_axis": "at right angles to c (towards a neighbouring O)", "isotope": "23Na", "quadrupole_coupling_size_MHz": 6.25, "highest_NQR_line_MHz": 3.13}, "Co": {"Vzz_1e21_V_per_m2": 6.63, "asymmetry": 0.0, "isotope": "59Co", "quadrupole_coupling_size_MHz": 67.3, "highest_NQR_line_MHz": 14.4}, "O": {"Vzz_1e21_V_per_m2": 0.71, "asymmetry": 0.0, "isotope": "17O", "quadrupole_coupling_size_MHz": 0.438, "highest_NQR_line_MHz": 0.131}, "S": {"Vzz_1e21_V_per_m2": 0.115, "asymmetry": 0.0, "isotope": "33S", "quadrupole_coupling_size_MHz": 0.193, "highest_NQR_line_MHz": 0.097}}}, "structure": {"cell": {"a": 4.558, "c": 7.973}, "sites": [["Na", "1a", 0, 0, 0], ["Na", "4i", 0, 0.5, 0.2479], ["Co", "1b", 0, 0, 0.5], ["O", "2g", 0, 0, 0.2815], ["S", "1c", 0.5, 0.5, 0]], "relaxed_in": "r²SCAN", "starting_structure": "a measured one from the Crystallography Open Database"}, "ground_state": {"method": "r²SCAN", "program": "dft", "energy_above_hull_meV_per_atom": 6, "magnetic_order": "antiferromagnetic"}, "notes_on_the_results": {"notes": ["The remaining notes are on the crystal's structure and ground state.", "Without a U, the gap in r²SCAN of a compound with moments on an open d shell can be several times too narrow."]}, "run_times": {"this_property": ["r²SCAN single point with electric field gradients (18 atoms, 128 k-points, spin-polarised): 13 s on 16 vCPUs (AMD EPYC)."]}}